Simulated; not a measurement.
{"formula": "YSc5Ni4", "space_group": "P4/mmm", "property": "optical response and colour of a metal", "method": {"name": "r²SCAN", "program": "dft", "known_error": "In our tests on 21 metals, its reflectance near 633 nm missed the measured one by 4 percentage points in the median, but by 19 to 28 in copper, TiN and AuAl₂, and in an earlier test by 38 in VN."}, "notes": ["The spectrum is that of independent particles, without local fields or spin–orbit coupling. The free electrons' damping isn't calculated, but taken as 0.1 eV. The transitions between bands are smeared by 0.1 eV, and their lifetimes, which would smooth peaks and dips, are left out.", "A reflectance is a flat surface's at normal incidence, and the colour is that of its mirror reflection in daylight. They and ε are means over polarisations. The film is free-standing and has that mean ε, and the sunlight is AM1.5G. The sphere is far smaller than the wavelength, and a value for a range is a mean over photon energy. The dip is the lowest clear local minimum from 390 to 750 nm, and its place is only rough.", "The lowest plasmon is taken as the first energy at which ε₁ rises through zero with an ε₂ under 2, or under 5 if that zero is sharp. The strongest peak of energy loss can lie far higher. Over 8 eV ε₁ often grazes zero, so the plasmon can be many eV wide, and another zero could have counted. Its energy hasn't been tested against measurement."], "structure": {"cell": {"a": 3.176, "c": 17.992}, "sites": [["Y", "1a", 0, 0, 0], ["Sc", "1d", 0.5, 0.5, 0.5], ["Sc", "2h", 0.5, 0.5, 0.1553], ["Sc", "2h", 0.5, 0.5, 0.3268], ["Ni", "2g", 0, 0, 0.2392], ["Ni", "2g", 0, 0, 0.4136]], "relaxed_in": "r²SCAN", "starting_structure": "a calculated one from the Alexandria database"}, "values": {"unscreened_plasma_energy_of_free_electrons_eV": 4.89, "least_unscreened_plasma_energy_over_polarisations_eV": 4.27, "polarisation_of_plasmon_and_onset": "across c", "lowest_plasmon_eV": 13.01, "interband_onset_eV": null, "reflectance_percent": {"450 nm": 36, "550 nm": 39, "633 nm": 46, "650 nm": 48}, "permittivity_at_633_nm": {"ε1": -2.0, "ε2": 9.7}, "dip_in_reflectance": {"wavelength_nm": 450, "reflectance_percent": 36}, "interband_ε2": {"0.5 eV": 34, "0.75 eV": 27, "1 eV": 19, "1.25 eV": 15, "1.5 eV": 11, "2 eV": 9.3, "3 eV": 12, "5 eV": 8.7}, "plasmonic_quality_−ε1/ε2_at_633_nm": 0.2, "colour_CIELAB": {"L*": 70, "a*": 5, "b*": 5, "C*": 7}, "sunlight_absorbed_by_an_opaque_piece_percent": 43, "daylight_through_a_10_nm_film_percent": 44, "width_of_hyperbolic_range_eV": 0.0, "absorption_of_a_small_sphere_in_water_um2_per_um3": {"400 to 700 nm": 21, "700 to 1350 nm": 8.6}, "mean_interband_ε2_from_800_to_2500_nm": 20}, "ground_state": {"method": "r²SCAN", "program": "dft", "energy_above_hull_meV_per_atom": 40, "magnetic_order": "none"}, "notes_on_the_results": {"notes": ["The free electrons' plasma energy is 4.89 eV (5.2 across c and 4.3 along c). The plasmon is given for light polarised across c, where the crystal conducts best. That polarisation's ε₁ first rises through zero at 2.08 eV, but with an ε₂ of 9.1 that is too damped to count as a plasmon. The lowest zero that is sharp, or has little loss, is the plasmon at 13.01 eV.", "Up to 8 eV, the mean ε₂ of the transitions between bands has a local peak of 12 at 3.7 eV. For light polarised across c, the ε₂ of the transitions between bands is already over 1 at 0.3 eV, the lowest energy that is looked at, so no onset is given. A clear window, in which it stays under 1 just above the plasmon, is looked for only where the plasmon lies under 5 eV.", "At 633 nm, depending on the polarisation, it reflects 44% across c and 51% along c, a contrast of 8 points by the unrounded values.", "Between 0.5 and 5 eV, a small sphere of it in water absorbs with its most prominent peak at 2.24 eV, where its cross-section for each volume is 24 μm² per μm³ and ε is −2.1 + 7.9i for the polarisation that absorbs most. By 5 eV that cross-section has risen further, to 61. The sphere's plasmon needs ε₁ near −3.5 and a small ε₂.", "From 2.09 eV to 2.50 eV, ε₁ is negative for one polarisation and positive for another. But to count as hyperbolic it has to be larger in size than ε₂ in both, and no such range is 0.05 eV wide. Within that stretch it comes nearest at 2.27 eV, where ε is 1.6 + 8.7i across c and −1.6 + 7.8i along c."]}, "run_times": {"this_property": ["r²SCAN single point with independent-particle optics (10 atoms, 392 k-points, 178 bands, k·p interpolation between the k-points): 2.4 min on 4 vCPUs (AMD EPYC)."]}}